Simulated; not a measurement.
{"formula": "Au2InSn", "space_group": "Pm", "property": "orbital make-up of the electronic states", "method": {"name": "r²SCAN, with Löwdin's projections of the states", "program": "our DFT code", "known_error": "In our tests on 61 crystals, our DFT code and VASP agreed within 0.05 eV on a centre and 1 point on a share nine times in ten, but another choice of orbitals often changes a share by 10 to 60% of itself, and typically moves a centre by 0.1 eV, or by 0.3 for an early metal's d and 0.7 for a metal's p."}, "notes": ["Our DFT code projects the states on free atoms' orbitals, made orthogonal by Löwdin's method, and our own script averages over energy, so counts and shares are approximate.", "A shell's centre is the mean energy of the middle 80% of its filled states, over all its element's atoms, and its marks are the means around their 10% and 90% points. Its count includes its share of the bonds, so a formally empty shell has one too.", "Energies are from the Fermi level, and states are counted down to −12 eV, or −17 for In 5s, In 5p, Sn 5s and Sn 5p. A shell may have gaps between its marks, so its centre is a mean and needn't be a level. Weight in a distant band can pull a mark far out, and the centre too.", "Densities of states are of both spins, and are converged to about 5%, except beside narrow peaks and in dips. Those at the Fermi level are averaged over about 0.1 eV, so beside a steep edge they take in its tail.", "The rest of the states lies in shells that aren't named, such as most elements' outer s, or in no orbital, as between the atoms. Most metals' empty p shells aren't projected on, so their neighbours' counts and shares take in part of that weight.", "These states are calculated without spin–orbit coupling, which would split Au 5d, In 5p and Sn 5p."], "caution": "The crystal's structure or ground state is in some doubt; see the notes after the results.", "values": {"filled_shells": {"Au 5d": {"electrons_per_atom": 9.6, "centre_eV": -5.03, "lower_mark_eV": -6.2, "upper_mark_eV": -3.7}, "In 5s": {"electrons_per_atom": 1.4, "centre_eV": -5.2, "lower_mark_eV": -8.3, "upper_mark_eV": -1.1}, "In 5p": {"electrons_per_atom": 2.0, "centre_eV": -3.92, "lower_mark_eV": -8.4, "upper_mark_eV": -0.6}, "Sn 5s": {"electrons_per_atom": 1.7, "centre_eV": -7.04, "lower_mark_eV": -9.8, "upper_mark_eV": -1.7}, "Sn 5p": {"electrons_per_atom": 2.5, "centre_eV": -3.7, "lower_mark_eV": -7.2, "upper_mark_eV": -0.6}}, "states_at_the_fermi_level_per_eV_per_atom": 0.33, "mean_states_per_eV_per_atom_in_ranges_from_the_fermi_level": {"−1.5 to 0 eV": 0.34, "−0.3 to 0 eV": 0.33, "0 to 0.3 eV": 0.36, "0 to 1.5 eV": 0.38}, "shares_at_the_fermi_level_percent": {"Sn 5p": 36, "In 5p": 23, "Au 5d": 11, "In 5s": 8, "Sn 5s": 6, "the rest": 15}, "states_at_the_fermi_level_per_eV_per_atom_of_its_element": {"Au 5d": 0.075, "In 5s": 0.11, "In 5p": 0.31, "Sn 5s": 0.084, "Sn 5p": 0.48}}, "structure": {"cell": {"a": 4.165, "b": 3.869, "c": 5.579, "beta": 104.6}, "sites": [["Au", "1a", 0, 0, 0], ["Au", "1b", 0.3319, 0.5, 0.3789], ["In", "1a", 0.8507, 0, 0.4803], ["Sn", "1b", 0.4848, 0.5, 0.8975]], "relaxed_in": "r²SCAN", "starting_structure": "a calculated one from the Alexandria database"}, "ground_state": {"method": "r²SCAN", "program": "our DFT code", "energy_above_hull_meV_per_atom": 29, "magnetic_order": "none"}, "notes_on_the_results": {"notes": ["Within 1.5 eV of the Fermi level the density of states, per eV and atom and averaged over about 0.1 eV, is highest (0.40) at +0.50 eV. Within 1.5 eV of the Fermi level it is lowest (0.31) at −0.50 eV.", "The remaining notes are on the crystal's structure and ground state.", "The crystal's relaxation moved far from the starting structure.", "The crystal lies 29 meV per atom above another structure of this formula, one from Alexandria in space group P2_1/m."]}, "run_times": {"this_property": ["Our DFT code, r²SCAN single point with density of states (4 atoms, 567 k-points, 3,264-point k-mesh for the density of states): 40 s on 16 vCPUs (Intel Xeon)."]}}